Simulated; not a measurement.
{"formula": "Ba8PtN2", "space_group": "C2/c", "property": "orbital make-up of the electronic states", "method": {"name": "r²SCAN+rVV10, with Löwdin's projections of the states", "program": "our DFT code", "known_error": "In our tests on 61 crystals, our DFT code and VASP agreed within 0.05 eV on a centre and 1 point on a share nine times in ten, but another choice of orbitals often changes a share by 10 to 60% of itself, and typically moves a centre by 0.1 eV, or by 0.3 for an early metal's d and 0.7 for a metal's p."}, "notes": ["Our DFT code projects the states on free atoms' orbitals, made orthogonal by Löwdin's method, and our own script averages over energy, so counts and shares are approximate.", "A shell's centre is the mean energy of the middle 80% of its filled states, over all its element's atoms, and its marks are the means around their 10% and 90% points. Its count includes its share of the bonds, so a formally empty shell has one too.", "What a shell has below the lowest energy that is counted, as in the 2s bands of N, O and F, is left out, so its count can be short.", "Energies are from the Fermi level, and states are counted down to −12 eV, or −17 for Ba 5p. A shell may have gaps between its marks, so its centre is a mean and needn't be a level. Weight in a distant band can pull a mark far out, and the centre too.", "Densities of states are of both spins, and are converged to about 5%, except beside narrow peaks and in dips. Those at the Fermi level are averaged over about 0.1 eV, so beside a steep edge they take in its tail.", "The rest of the states lies in shells that aren't named, such as most elements' outer s, or in no orbital, as between the atoms. Most metals' empty p shells aren't projected on, so their neighbours' counts and shares take in part of that weight.", "The empty d shell of Ba is projected on for the shares, and not for the counts.", "The d shell of Ba is wide enough to take in part of the neighbours' states, so its weight at the Fermi level can be too high.", "These states are calculated without spin–orbit coupling, which would split Ba 5p and Pt 5d.", "The remaining notes are on the crystal's structure and ground state.", "r²SCAN+rVV10 can give a metal moments that are too large, or that the real one lacks, and can choose the wrong order."], "caution": "The crystal's structure or ground state is in some doubt; see the notes after the results.", "structure": {"cell": {"a": 20.216, "b": 9.997, "c": 14.116, "beta": 130.24}, "sites": [["Ba", "8f", 0.0713, 0.2195, 0.1797], ["Ba", "8f", 0.0992, 0.2351, 0.7208], ["Ba", "8f", 0.1566, 0.0547, 0.5249], ["Ba", "8f", 0.1343, 0.4602, 0.5188], ["Pt", "4e", 0, 0.9918, 0.25], ["N", "8f", 0.077, 0.2487, 0.5249]], "relaxed_in": "r²SCAN+rVV10", "starting_structure": "a calculated one from the Alexandria database"}, "values": {"filled_shells": {"Ba 5p": {"electrons_per_atom": 6.0, "centre_eV": -14.15, "lower_mark_eV": -14.7, "upper_mark_eV": -13.4}, "Pt 5d": {"electrons_per_atom": 9.5, "centre_eV": -2.99, "lower_mark_eV": -3.1, "upper_mark_eV": -2.9}, "N 2p": {"electrons_per_atom": 4.7, "centre_eV": -2.08, "lower_mark_eV": -2.3, "upper_mark_eV": -1.7}}, "states_at_the_fermi_level_per_eV_per_atom": 0.54, "mean_states_per_eV_per_atom_in_ranges_from_the_fermi_level": {"−1.5 to 0 eV": 0.48, "−0.3 to 0 eV": 0.5, "0 to 0.3 eV": 0.75, "0 to 1.5 eV": 1.2}, "shares_at_the_fermi_level_percent": {"Ba 5d": 62, "N 2p": 4, "Pt 5d": 1, "the rest": 34}, "states_at_the_fermi_level_per_eV_per_atom_of_its_element": {"Ba 5d": 0.46, "Pt 5d": 0.036, "N 2p": 0.11}}, "ground_state": {"method": "r²SCAN+rVV10", "program": "our DFT code", "energy_above_hull_meV_per_atom": 71, "magnetic_order": "ferromagnetic", "kind_of_order_is_decided_in_this_method": false}, "notes_on_the_results": {"notes": ["Within 1.5 eV of the Fermi level the density of states, per eV and atom and averaged over about 0.1 eV, is highest (1.57) at +1.05 eV. Within 1.5 eV of the Fermi level it is lowest (0.19) at the lower end of that range.", "The remaining notes are on the crystal's structure and ground state.", "The magnetic order is undecided, since a rougher run with opposed spins, which are slight within the atomic spheres, ended near or below parallel spins and wasn't followed up."]}, "run_times": {"this_property": ["Our DFT code, r²SCAN+rVV10 single point with density of states, with its SCF unconverged, 2 runs (22 atoms, 5×5×5 k-mesh, 8×8×8 k-mesh for the density of states, spin-polarised): 19 to 31 min each on 16 vCPUs (Intel Xeon).", "Our DFT code, r²SCAN+rVV10 single point with density of states, 2 runs (22 atoms, 5×5×5 k-mesh, 8×8×8 k-mesh for the density of states, spin-polarised): 28 to 38 min each on 32 vCPUs (Intel Xeon).", "Together these used 49 vCPU-hours.", "Of these, the runs added for the analysis of the shells (methods run: r²SCAN+rVV10) used 23 vCPU-hours.", "Of these, the runs added for the analysis of the Fermi level (methods run: r²SCAN+rVV10) used 25 vCPU-hours.", "A calculation may also rest on runs that weren't added for it."]}}